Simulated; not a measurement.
{"formula": "Ca3NiAl3Ge2", "space_group": "P-62m", "property": "optical response and colour of a metal", "method": {"name": "r²SCAN", "program": "dft", "known_error": "In our tests on 21 metals, its reflectance near 633 nm missed the measured one by 4 percentage points in the median, but by 19 to 28 in copper, TiN and AuAl₂, and in an earlier test by 38 in VN."}, "notes": ["The spectrum is that of independent particles, without local fields or spin–orbit coupling. The free electrons' damping isn't calculated, but taken as 0.1 eV. The transitions between bands are smeared by 0.1 eV, and their lifetimes, which would smooth peaks and dips, are left out.", "A reflectance is a flat surface's at normal incidence, and the colour is that of its mirror reflection in daylight. They and ε are means over polarisations. The film is free-standing and has that mean ε, and the sunlight is AM1.5G. The sphere is far smaller than the wavelength, and a value for a range is a mean over photon energy. The dip is the lowest clear local minimum from 390 to 750 nm, and its place is only rough.", "The lowest plasmon is taken as the first energy at which ε₁ rises through zero with an ε₂ under 2, or under 5 if that zero is sharp. The strongest peak of energy loss can lie far higher. Over 8 eV ε₁ often grazes zero, so the plasmon can be many eV wide, and another zero could have counted. Its energy hasn't been tested against measurement."], "values": {"unscreened_plasma_energy_of_free_electrons_eV": 3.27, "least_unscreened_plasma_energy_over_polarisations_eV": 2.8, "polarisation_of_plasmon_and_onset": "across c", "lowest_plasmon_eV": 14.07, "interband_onset_eV": null, "reflectance_percent": {"450 nm": 47, "550 nm": 58, "633 nm": 54, "650 nm": 52}, "permittivity_at_633_nm": {"ε1": 8.0, "ε2": 27}, "dip_in_reflectance": {"wavelength_nm": 720, "reflectance_percent": 48}, "interband_ε2": {"0.5 eV": 7.9, "0.75 eV": 12, "1 eV": 21, "1.25 eV": 35, "1.5 eV": 21, "2 eV": 27, "3 eV": 15, "5 eV": 5.7}, "colour_CIELAB": {"L*": 80, "a*": -4, "b*": 9, "C*": 10}, "sunlight_absorbed_by_an_opaque_piece_percent": 48, "daylight_through_a_10_nm_film_percent": 20, "width_of_hyperbolic_range_eV": 0.0, "absorption_of_a_small_sphere_in_water_um2_per_um3": {"400 to 700 nm": 15, "700 to 1350 nm": 4.7}, "mean_interband_ε2_from_800_to_2500_nm": 20}, "structure": {"cell": {"a": 6.918, "c": 4.308}, "sites": [["Ca", "3f", 0.4165, 0, 0], ["Ni", "1a", 0, 0, 0], ["Al", "3g", 0.7723, 0, 0.5], ["Ge", "2d", "1/3", "2/3", 0.5]], "relaxed_in": "r²SCAN", "starting_structure": "a calculated one from the Alexandria database"}, "ground_state": {"method": "r²SCAN", "program": "dft", "energy_above_hull_meV_per_atom": 66, "magnetic_order": "none"}, "notes_on_the_results": {"notes": ["The free electrons' plasma energy is 3.27 eV (3.5 across c and 2.8 along c). The plasmon is given for light polarised across c, where the crystal conducts best. That polarisation's ε₁ first rises through zero at 0.63 eV, but with an ε₂ of 12 that is too damped to count as a plasmon. The lowest zero that is sharp, or has little loss, is the plasmon at 14.07 eV.", "Up to 8 eV, the mean ε₂ of the transitions between bands has local peaks of 36 at 1.2 eV, 27 at 2.0 eV and 12 at 4.2 eV. For light polarised across c, the ε₂ of the transitions between bands is already over 1 at 0.3 eV, the lowest energy that is looked at, so no onset is given. A clear window, in which it stays under 1 just above the plasmon, is looked for only where the plasmon lies under 5 eV.", "At 633 nm, depending on the polarisation, it reflects 56% across c and 51% along c, a contrast of 5 points.", "The absorption of a small sphere of it in water has no strong, clear peak between 0.5 and 5 eV, but rises to 88 μm² per μm³ by 5 eV. The sphere's plasmon needs ε₁ near −3.5 and a small ε₂.", "From 2.91 eV to 4.46 eV, ε₁ is negative for one polarisation and positive for another, and that is the widest of several such stretches. But to count as hyperbolic it has to be larger in size than ε₂ in both, and no such range is 0.05 eV wide. Within that stretch it comes nearest at 3.60 eV, where ε is −5.8 + 12i across c and 4.5 + 6.3i along c."]}, "run_times": {"this_property": ["r²SCAN single point with independent-particle optics (9 atoms, 490 k-points, 115 bands, k·p interpolation between the k-points): 2.0 min on 4 vCPUs (AMD EPYC)."]}}